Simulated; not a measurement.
{"step": "TiCl4* + Si* → TiCl3* + SiCl*", "face": "C54-TiSi₂(131)", "about": "Part of a network of reactions for the thermal atomic layer deposition of TiSi2 on itself. The slab was cut from the crystal at rev-vdW-DF2's lattice (a = 4.805, b = 8.267, c = 8.541 Å), and is 7.5 Å thick, with its lowest 50% of atoms held and Si and Ti outermost. In rev-vdW-DF2 its surface energy is 10% above that of the lowest face that was tried, (111), at chemical potentials midway between those of the film's equilibria with its two neighbouring solids. In rev-vdW-DF2's tests of this slab with Cl, CO and an adatom, a finer k-mesh than the energies' moved an energy of adsorption by up to 0.01 eV (0.8%), a wider cell (where the site was the same) by 0.008 eV (0.5%), and more held layers by 0.01 eV (0.7%), where the percentages are of those energies' mean size. By rev-vdW-DF2's static energies this ending would take up more Si even at the film's Si-poor limit, so a lone fragment here binds to a face that would probably be partly covered. The film is taken to be this form of the crystal, though it may grow in another, or be amorphous.", "method": "Plane-wave PAW DFT in our DFT code. rev-vdW-DF2 made the structures and vibrations, from starts that learned potentials proposed, and r²SCAN+rVV10, optB88-vdW and RPBE are single points on those structures. optB88-vdW is close kin to rev-vdW-DF2, so their agreement shows little, and RPBE has no dispersion, so it binds large fragments too weakly. A star marks what is adsorbed. Each fragment is alone in its cell on a clean face, where a film that grows is crowded and rough. Energies are electronic, with no zero-point energy unless they say so. The slab is Ti24Si48, with its lowest 36 atoms held, in a cell of 1.11 nm² by 25 Å, with a dipole correction. Its k-mesh is 2×2 shifted for structures and 3×3 shifted for energies, which are extrapolated from a Gaussian smearing of 0.2 eV. Each energy had a search for lower electronic states. rev-vdW-DF2's also tested for a magnet, and the other methods have spin only where it found one. Wavenumbers are with the slab held still, so by the reduced mass the stretch of a bond to one of its atoms is too low, by up to about half where that atom is much the lighter. Reactants and products are each at their lowest found, and apart, from runs that aren't among those timed here. For a metal complex that any cycle doses, a whole silane, H2, O2, O3 and N2O, that is only among the forms in which it lands from the gas. Atoms count as bonded within 1.22 times the sum of their covalent radii plus 0.1 Å, and hollows of different stacking aren't told apart.", "search": "The learned potential PET-MAD began 18 scans and 40 guesses with the bonds half made, and refined the lowest, which it also tried at 24 other places. Another learned potential climbed from 32 copies of the lowest tops. DFT tried 3 of the lowest paths, and a lower one may exist. Moves between sites and conformers are taken to be faster than the step. One calculator jumped between all these structures, which is the likely cause of any warning on its trajectory's energy.", "known_errors": ["Against 15 barriers of small molecules on Ru, Rh, Ir and NiAl, derived from measurements (three are those of functionals that match molecular beams, one of them RPBE), the mean absolute error was 0.41 eV (46% of the mean size) in rev-vdW-DF2, 0.50 (55%) in r²SCAN+rVV10, 0.35 (39%) in optB88-vdW and 0.16 (18%) in RPBE. On average rev-vdW-DF2 put the 7 from the gas 0.56 eV (77%) too low, the 5 splittings on the surface 0.29 eV (31%) too low and the 3 recombinations 0.28 eV (22%) too high. In rev-vdW-DF2, 29 differences between them of over 0.2 eV (0.87 on average) were 58% off, and 86% had the right sign. So rev-vdW-DF2 missed our pass mark (0.2 eV and 25%, with differences under 50% off and 85% right in sign). RPBE met it. Trends between faces are barely tested. No measured case had a halogen, a precursor or a large ligand, or was on Mo or a silicide.", "In all 26 whole reactions that were checked against tabulated enthalpies (of metal halides, carbonyls and RuO₄), all four methods put the way from the gaseous precursor to the film too far uphill, by a mean 1.6 to 1.9 eV a molecule (47% to 57% of the mean size). Their spread doesn't show this error, and how it's shared among the steps is unknown.", "A random 162 steps were searched again on PET-MAD alone, about three times as hard and from another seed. In rev-vdW-DF2 its top was over 0.1 eV lower (about 14% of a typical barrier) in 24, and that much higher in 11. Only 10 of the lower ones were converged saddles that lead to the products, and those were at most 0.5 eV lower.", "As a test of the program alone, VASP made r²SCAN+rVV10 single points on the same structures for 1099 steps of smaller fragments without spin. Its barriers differed from our DFT code's by a mean 0.004 eV (0.6% of their mean size), and by at most 0.03."], "outcome": "The top is a saddle that was converged on DFT's forces, with a negative curvature along its mode. DFT relaxations from its two sides gave the structures before and after it. Those could stop at 0.05 eV/Å, so either may be a shelf and no true minimum.", "top_above_the_reactants_eV": {"rev-vdW-DF2": 0.92, "r²SCAN+rVV10": 1.03, "optB88-vdW": 0.89, "RPBE": 0.73, "range": "0.30 eV, 34% of their mean size (0.14 eV without RPBE)"}, "reaction_energy_eV": {"rev-vdW-DF2": 0.02, "r²SCAN+rVV10": -0.09, "optB88-vdW": -0.05, "RPBE": -0.54, "range": "0.56 eV, 320% of their mean size (0.11 eV without RPBE)", "signs": "too near zero to tell"}, "rates": {"about": "By transition-state theory, at kT/h over the highest in free energy of the top and the two sides, with no tunnelling, diffusion or count of equivalent paths. Where two fragments meet, a constant is per site, and is to be multiplied by both coverages. The adsorbate's atoms vibrate harmonically on a rigid slab, with imaginary modes and those under 50 cm⁻¹ raised to that, which understates the entropy of what is loosely bound.", "°C": [200, 300, 400], "forward": {"rev-vdW-DF2_zero_point_change_to_the_top_eV": -0.01, "rev-vdW-DF2_prefactor_over_the_top_at_300_°C_per_s": "6.3e+12", "log10_rate_constant_per_s": {"rev-vdW-DF2": [3.0, 4.7, 5.9], "r²SCAN+rVV10": [1.8, 3.7, 5.1], "optB88-vdW": [3.4, 5.0, 6.2], "RPBE": [5.1, 6.4, 7.4], "range": [3.3, 2.7, 2.3], "range_without_RPBE": [1.6, 1.3, 1.1]}}, "backward": {"rev-vdW-DF2_zero_point_change_to_the_top_eV": -0.01, "rev-vdW-DF2_prefactor_over_the_top_at_300_°C_per_s": "8.6e+11", "log10_rate_constant_per_s": {"rev-vdW-DF2": [2.4, 4.1, 5.3], "r²SCAN+rVV10": [0.1, 2.2, 3.7], "optB88-vdW": [2.1, 3.8, 5.0], "RPBE": [-1.4, 0.9, 2.6], "range": [3.8, 3.2, 2.7], "range_without_RPBE": [2.3, 1.9, 1.6]}}}, "in_rev-vdW-DF2": {"apart": {"TiCl4*": "Ti to 2 Si and 3 Ti; Cl to 1 Ti (×3); Cl to 1 Si and 1 Ti", "Si*": "Si to 3 Si and 2 Ti", "TiCl3*": "Ti to 3 Si and 2 Ti; Cl to 1 Ti (×2)", "SiCl*": "Si to 3 Si and 2 Ti"}, "along_the_path": {"before": {"eV_against_the_top_on_the_structures_mesh": -0.75, "parting_Ti1–Cl2_Å": 2.41, "forming_Cl2–Si6_Å": 3.56, "bonded": "Ti to 2 Si and 2 Ti; Cl to 1 Ti (×3); Si to 3 Si and 2 Ti"}, "top": {"eV_against_the_top_on_the_structures_mesh": 0.0, "parting_Ti1–Cl2_Å": 3.41, "forming_Cl2–Si6_Å": 2.55, "bonded": "Ti to 2 Si and 2 Ti; Cl to 1 Ti (×3); Si to 3 Si and 2 Ti"}, "after": {"eV_against_the_top_on_the_structures_mesh": -0.04, "parting_Ti1–Cl2_Å": 3.81, "forming_Cl2–Si6_Å": 2.28, "bonded": "Ti to 2 Si and 2 Ti; Cl to 1 Ti (×3); Si to 3 Si and 2 Ti"}}, "at_the_top": {"bonds_to_the_slab_Å": {"Ti1–Si(s)": [2.57, 2.64], "Ti1–Ti(s)": [3.03, 3.29], "Cl2–Ti(s)": [2.35], "Cl3–Ti(s)": [2.37], "Cl5–Ti(s)": [2.53], "Si6–Si(s)": [2.4, 2.45, 2.56], "Si6–Ti(s)": [2.73, 2.98]}, "own_bonds_Å": {"Ti1–Cl3": 2.42, "Ti1–Cl4": 2.23, "Ti1–Cl5": 2.31, "Cl2–Si6": 2.55}, "bader_charge_e": -0.7, "bader_charges_e": {"Ti1": 1.55, "Cl2": -0.61, "Cl3": -0.62, "Cl4": -0.54, "Cl5": -0.61, "Si6": 0.12}, "work_function_eV": {"clean": 4.38, "with_it": 5.27}, "d_band_centre_of_the_bonded_atoms_when_clean_eV": 1.02, "largest_move_of_a_slab_atom_Å": 0.26, "wavenumbers_cm-1": "87i 36 69 72 85 115 132 142 168 169 212 222 231 264 284 287 316 415", "structure_Å": "Ti1 0.00 0.00 1.85; Cl2 -3.28 -0.78 2.36; Cl3 0.42 2.32 2.37; Cl4 -0.40 -0.88 3.86; Cl5 2.26 -0.49 1.91; Si6 -5.43 -1.56 1.22; Si(s) -0.72 0.69 -0.59; Ti(s) 1.79 -0.36 -0.57; Ti(s) 0.82 2.64 0.06; Si(s) -0.36 -1.76 0.02; Ti(s) -2.84 -0.63 0.05; Si(s) -4.27 -2.63 -0.66; Si(s) -7.10 -1.46 -0.72; Si(s) -5.49 0.49 -0.02; Ti(s) -6.44 -3.78 0.00"}}, "run_times": ["a search for a fragment's poses with the learned potential PET-MAD (77 atoms): 1,008 s on 16 vCPUs (Intel Xeon).", "a search for a step's saddles with the learned potential PET-MAD (78 atoms): 1,054 s on 16 vCPUs (Intel Xeon).", "rev-vdW-DF2 search for a saddle and its ends in our DFT code, with the learned potential PET-MAD choosing the steps, 2 runs (78 atoms): 315 to 899 s each on 16 vCPUs (AMD EPYC, Intel Xeon).", "rev-vdW-DF2 relaxation of a slab in our DFT code (72 atoms): 31 s on 16 vCPUs (AMD EPYC).", "rev-vdW-DF2 single point on a slab in our DFT code, with a search for lower electronic states, 3 runs (72 to 78 atoms): 14 to 344 s each on 16 vCPUs (AMD EPYC, Intel Xeon).", "r²SCAN+rVV10 single point on a slab in our DFT code, with a search for lower electronic states, 2 runs (72 to 78 atoms): 104 to 126 s each on 16 vCPUs (AMD EPYC).", "optB88-vdW single point on a slab in our DFT code, with a search for lower electronic states, 2 runs (72 to 78 atoms): 31 to 92 s each on 16 vCPUs (AMD EPYC, Intel Xeon).", "RPBE single point on a slab in our DFT code, with a search for lower electronic states, 2 runs (72 to 78 atoms): 40 to 48 s each on 16 vCPUs (Intel Xeon).", "searches for saddles and their ends with a learned potential, and not DFT (78 atoms): 23 s on one shared H100.", "rev-vdW-DF2 force constants of an adsorbate by finite differences in our DFT code (78 atoms): 1,079 s on 16 vCPUs (Intel Xeon)."]}